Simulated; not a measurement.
{"formula": "Na10O3Cl4", "space_group": "I4/mmm", "property": "relaxed structure and formation energy", "method": {"name": "r²SCAN", "program": "dft", "known_error": "On oxides and halides in our tests, it missed measured formation enthalpies by 0.07 eV per atom and volumes by 1% on average. Its competing phases and elements may have used any of our builds. Put on one zero, their energies agreed within 0.13 meV per atom in nine of ten, but about one magnetic run in fifty ended in another state."}, "notes": ["A learned potential took the relaxation's first steps, and DFT finished it. No distortion of lower symmetry was looked for, except any that an order of spins or orbitals brings, so the crystal may be unstable against one.", "The hull is built from a list of measured and predicted phases of these elements, in the same method. Most of those were relaxed by a learned potential and then loosely by DFT, which in a few left the potential's cell as it was.", "A label such as Na1 counts that element's sites, in the structure's order.", "The formation energy is relative to bcc Na, O₂ molecules and Cl₂ molecules.", "Our list of phases has no other structure of this formula, so none was compared.", "The gap in r²SCAN is typically 20 to 30% too narrow, by our tests."], "values": {"formation_energy_eV_per_atom": -1.694, "energy_above_hull_meV_per_atom": 11, "cohesive_energy_eV_per_atom": 3.13, "band_gap_eV": 2.73, "gap_is_direct": true, "least_direct_gap_eV": 2.73, "density_g_per_cm3": 2.21, "volume_Å3_per_atom": 18.58, "magnetic_order": "none", "dimensions_of_bonding": 3, "is_polar": false, "nearest_neighbours_Å": {"Na–O": 2.22, "Na–Cl": 2.72}, "neighbours": {"Na1, Na2 and Na4": "2 O at 2.22 to 2.24 Å (179 to 180° apart), 8 Na at 3.14 to 3.16 Å and 4 Cl at 3.06 to 3.15 Å [NaO₂Cl₄ octahedron, uneven bonds]", "Na3": "1 O at 2.23 Å, 5 Cl (1 at 2.72 and 4 at 3.15 Å) and 4 Na at 3.16 Å [NaOCl₅ octahedron, uneven bonds]", "O1 and O2": "6 Na at 2.22 to 2.24 Å", "Cl1": "9 Na (1 at 2.72, 4 at 3.06 and 4 at 3.15 Å)", "Cl2": "12 Na (4 at 3.14 and 8 at 3.15 Å)"}, "lowest_mixture_of_other_formulas": [{"formula": "Na2O", "space_group": "Fm-3m", "share_of_atoms": 0.529, "formation_energy_eV_per_atom": -1.356, "structure_is_from": "the Materials Project"}, {"formula": "NaCl", "space_group": "Fm-3m", "share_of_atoms": 0.471, "formation_energy_eV_per_atom": -2.098, "structure_is_from": "the Materials Project"}], "energy_above_that_mixture_meV_per_atom": 11}, "structure": {"cell": {"a": 4.445, "c": 31.977}, "sites": [["Na", "4c", 0, 0.5, 0], ["Na", "4e", 0, 0, 0.07], ["Na", "4e", 0, 0, 0.2098], ["Na", "8g", 0, 0.5, 0.1396], ["O", "2a", 0, 0, 0], ["O", "4e", 0, 0, 0.1401], ["Cl", "4e", 0, 0, 0.2948], ["Cl", "4e", 0, 0, 0.4303]], "relaxed_in": "r²SCAN", "before_relaxation": {"source": "a calculated one from the Alexandria database", "space_group": "I4/mmm", "cell": {"a": 4.516, "c": 32.474}, "sites": [["Na", "4c", 0, 0.5, 0], ["Na", "4e", 0, 0, 0.0701], ["Na", "4e", 0, 0, 0.21], ["Na", "8g", 0, 0.5, 0.1399], ["O", "2a", 0, 0, 0], ["O", "4e", 0, 0, 0.1403], ["Cl", "4e", 0, 0, 0.2943], ["Cl", "4e", 0, 0, 0.4301]]}}, "notes_on_the_results": {"notes": ["Through their 2 O and 4 Cl, Na1 and Na2 each share faces with 8 Na, edges with 4 Na, and corners with 22 Na (Na–O/Cl–Na 120 to 180°). Through its 1 O and 5 Cl, Na3 shares faces with 4 Na, edges with 8 Na, and corners with 17 Na (Na–O/Cl–Na 123 to 180°). Through its 2 O and 4 Cl, Na4 shares faces with 8 Na, edges with 3 Na, and corners with 18 Na (Na–O/Cl–Na 120 to 180°).", "The relaxed crystal is itself among the listed phases, one from Alexandria.", "No moments survive from a start with parallel spins.", "The band gap is direct, at Γ."]}, "run_times": {"relaxation_and_ground_state": ["The learned potential PET-MAD, first guess at the structure, which DFT may not use (17 atoms): 15 s on 4 vCPUs (AMD EPYC).", "r²SCAN single point (17 atoms, 25 k-points, spin-polarised): 16 s on 4 vCPUs (Intel Xeon).", "r²SCAN relaxation (17 atoms, 25 k-points, 5 steps): 15 s on 4 vCPUs (Intel Xeon).", "r²SCAN relaxation (17 atoms, 144 k-points, 2 steps): 9 s on 16 vCPUs (Intel Xeon).", "r²SCAN single point with band energies (17 atoms, 25 k-points, bands at 49 k-points): 9 s on 16 vCPUs (Intel Xeon).", "r²SCAN single point with band energies (17 atoms, 25 k-points, bands at 4 k-points): 10 s on 4 vCPUs (Intel Xeon).", "Together these used 8.5 vCPU-minutes."]}}